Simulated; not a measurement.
{"step": "SiF3* → SiF2* + F*", "face": "CoSi(100)", "about": "Part of a network of reactions for the thermal atomic layer deposition of CoSi on itself. The slab was cut from the crystal at rev-vdW-DF2's lattice (a = 4.419 Å), and is 7.5 Å thick, with its lowest 50% of atoms held and Co and Si outermost. In rev-vdW-DF2 it had the lowest surface energy, by only 1 to 3%, of 29 endings of 6 low-index faces that aren't polar, each in its smallest cell, at chemical potentials midway between those of the film's equilibria with its two neighbouring solids. In rev-vdW-DF2's tests of this slab with Cl, CO and an adatom, a finer k-mesh than the energies' moved an energy of adsorption by up to 0.008 eV (0.5%), a wider cell (where the site was the same) by 0.005 eV (0.3%), and more held layers by 0.01 eV (0.7%), where the percentages are of those energies' mean size. The clean slab has no moment in rev-vdW-DF2, but r²SCAN+rVV10 has a magnetic state that is 20 meV an atom lower, which isn't used.", "method": "Plane-wave PAW DFT in our DFT code. rev-vdW-DF2 made the structures and vibrations, from starts that learned potentials proposed, and r²SCAN+rVV10, optB88-vdW and RPBE are single points on those structures. optB88-vdW is close kin to rev-vdW-DF2, so their agreement shows little, and RPBE has no dispersion, so it binds large fragments too weakly. A star marks what is adsorbed. Each fragment is alone in its cell on a clean face, where a film that grows is crowded and rough. Energies are electronic, with no zero-point energy unless they say so. The slab is Co48Si48, with its lowest 48 atoms held, in a cell of 1.17 nm² by 22.5 Å, with a dipole correction. Its k-mesh is 2×2 shifted for structures and 3×3 for energies, which are extrapolated from a Gaussian smearing of 0.2 eV. Each energy had a search for lower electronic states. rev-vdW-DF2's also tested for a magnet, and the other methods have spin only where it found one. Wavenumbers are with the slab held still, so by the reduced mass the stretch of a bond to one of its atoms is too low, by up to about half where that atom is much the lighter. Reactants and products are each at their lowest found, and apart, from runs that aren't among those timed here. Atoms count as bonded within 1.22 times the sum of their covalent radii plus 0.1 Å, and hollows of different stacking aren't told apart.", "search": "The learned potential PET-MAD began 18 scans and 40 guesses with the bonds half made, and refined the lowest, which it also tried at 24 other places. Another learned potential climbed from 32 copies of the lowest tops. DFT tried 3 of the lowest paths, and a lower one may exist. Moves between sites and conformers are taken to be faster than the step. One calculator jumped between all these structures, which is the likely cause of any warning on its trajectory's energy.", "known_errors": ["Against 15 barriers of small molecules on Ru, Rh, Ir and NiAl, derived from measurements (three are those of functionals that match molecular beams, one of them RPBE), the mean absolute error was 0.41 eV (46% of the mean size) in rev-vdW-DF2, 0.50 (55%) in r²SCAN+rVV10, 0.35 (39%) in optB88-vdW and 0.16 (18%) in RPBE. On average rev-vdW-DF2 put the 7 from the gas 0.56 eV (77%) too low, the 5 splittings on the surface 0.29 eV (31%) too low and the 3 recombinations 0.28 eV (22%) too high. In rev-vdW-DF2, 29 differences between them of over 0.2 eV (0.87 on average) were 58% off, and 86% had the right sign. So rev-vdW-DF2 missed our pass mark (0.2 eV and 25%, with differences under 50% off and 85% right in sign). RPBE met it. Trends between faces are barely tested. No measured case had a halogen, a precursor or a large ligand, or was on Mo or a silicide.", "A random 162 steps were searched again on PET-MAD alone, about three times as hard and from another seed. In rev-vdW-DF2 its top was over 0.1 eV lower (about 14% of a typical barrier) in 24, and that much higher in 11. Only 10 of the lower ones were converged saddles that lead to the products, and those were at most 0.5 eV lower.", "As a test of the program alone, VASP made r²SCAN+rVV10 single points on the same structures for 1099 steps of smaller fragments without spin. Its barriers differed from our DFT code's by a mean 0.004 eV (0.6% of their mean size), and by at most 0.03."], "outcome": "The top is a saddle that was converged on DFT's forces, with a negative curvature along its mode. DFT relaxations from its two sides gave the structures before and after it. Those could stop at 0.05 eV/Å, so either may be a shelf and no true minimum.", "top_above_the_reactants_eV": {"r²SCAN+rVV10": 0.69, "optB88-vdW": 0.7, "RPBE": 0.8}, "reaction_energy_eV": {"rev-vdW-DF2": 0.52, "r²SCAN+rVV10": 0.57, "optB88-vdW": 0.56, "RPBE": 0.53, "range": "0.05 eV, 9% of their mean size (0.05 eV without RPBE)", "signs": "agree"}, "rates": {"about": "By transition-state theory, at kT/h over the highest in free energy of the top and the two sides, with no tunnelling, diffusion or count of equivalent paths. Where two fragments meet, a constant is per site, and is to be multiplied by both coverages. The adsorbate's atoms vibrate harmonically on a rigid slab, with imaginary modes and those under 50 cm⁻¹ raised to that, which understates the entropy of what is loosely bound.", "°C": [200, 300, 400], "forward": {"rev-vdW-DF2_zero_point_change_to_the_top_eV": -0.04, "rev-vdW-DF2_prefactor_over_the_top_at_300_°C_per_s": "2.3e+12", "log10_rate_constant_per_s": {"rev-vdW-DF2": [5.7, 6.9, 7.7], "r²SCAN+rVV10": [5.3, 6.6, 7.5], "optB88-vdW": [5.3, 6.5, 7.4], "RPBE": [4.1, 5.6, 6.6], "range": [1.6, 1.3, 1.1], "range_without_RPBE": [0.4, 0.4, 0.3]}}, "backward": {"rev-vdW-DF2_zero_point_change_to_the_top_eV": -0.01, "rev-vdW-DF2_prefactor_over_the_top_at_300_°C_per_s": "8.0e+11", "log10_rate_constant_per_s": {"rev-vdW-DF2": [10.5, 10.8, 11.0], "r²SCAN+rVV10": [10.6, 10.9, 11.0], "optB88-vdW": [10.5, 10.8, 11.0], "RPBE": [9.1, 9.6, 9.9], "range": [1.5, 1.3, 1.1], "range_without_RPBE": [0.1, 0.1, 0.0]}}}, "in_rev-vdW-DF2": {"apart": {"SiF3*": "Si to 1 Co", "F*": "F to 1 Si", "SiF2*": "Si to 1 Co and 1 Si"}, "along_the_path": {"before": {"eV_against_the_top_on_the_structures_mesh": -0.67, "parting_F1–Si2_Å": 1.61, "bonded": "Si to 1 Co"}, "top": {"eV_against_the_top_on_the_structures_mesh": 0.0, "parting_F1–Si2_Å": 2.22, "bonded": "F to 1 Si; Si to 1 Co"}, "after": {"eV_against_the_top_on_the_structures_mesh": -0.1, "parting_F1–Si2_Å": 3.25, "bonded": "F to 1 Si; Si to 1 Co"}}, "at_the_top": {"bonds_to_the_slab_Å": {"F1–Si(s)": [1.76], "Si2–Co(s)": [2.16]}, "own_bonds_Å": {"F1–Si2": 2.22, "Si2–F3": 1.6, "Si2–F4": 1.6}, "bader_charge_e": -0.57, "bader_charges_e": {"F1": -0.87, "Si2": 2.0, "F3": -0.85, "F4": -0.85}, "work_function_eV": {"clean": 4.79, "with_it": 5.25}, "d_band_centre_of_the_bonded_atoms_when_clean_eV": -1.05, "largest_move_of_a_slab_atom_Å": 0.16, "wavenumbers_cm-1": "133i 50 100 101 165 187 206 232 351 444 827 866", "structure_Å": "F1 0.00 0.00 1.66; Si2 -2.17 -0.39 1.92; F3 -1.74 -1.48 3.01; F4 -2.24 0.97 2.77; Si(s) 0.80 0.25 0.11; Co(s) -3.16 -0.71 0.03"}}, "run_times": ["a search for a fragment's poses with the learned potential PET-MAD (100 atoms): 668 s on 16 vCPUs (AMD EPYC).", "a search for a step's saddles with the learned potential PET-MAD (100 atoms): 1,239 s on 16 vCPUs (AMD EPYC).", "rev-vdW-DF2 search for a saddle and its ends in our DFT code, with the learned potential PET-MAD choosing the steps, 2 runs (100 atoms): 997 to 3,100 s each on 16 vCPUs (AMD EPYC, Intel Xeon).", "rev-vdW-DF2 relaxation of a slab in our DFT code (96 atoms): 26 s on 16 vCPUs (AMD EPYC).", "rev-vdW-DF2 single point on a slab in our DFT code, with a search for lower electronic states, 3 runs (96 to 100 atoms): 20 to 446 s each on 16 vCPUs (AMD EPYC).", "r²SCAN+rVV10 single point on a slab in our DFT code, with a search for lower electronic states, 2 runs (96 to 100 atoms): 140 to 365 s each on 16 vCPUs (AMD EPYC, Intel Xeon).", "optB88-vdW single point on a slab in our DFT code, with a search for lower electronic states, 2 runs (96 to 100 atoms): 38 to 62 s each on 16 vCPUs (AMD EPYC, Intel Xeon).", "RPBE single point on a slab in our DFT code, with a search for lower electronic states, 2 runs (96 to 100 atoms): 33 to 134 s each on 16 vCPUs (AMD EPYC, Intel Xeon).", "searches for saddles and their ends with a learned potential, and not DFT (100 atoms): 9 s on one shared H100.", "rev-vdW-DF2 force constants of an adsorbate by finite differences in our DFT code (100 atoms): 623 s on 16 vCPUs (Intel Xeon)."]}